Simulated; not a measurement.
{"formula": "N3H", "space_group": "Cc", "property": "band gap", "method": {"name": "HSE06, without phonons or spin–orbit coupling, but for the values that name the coupling", "program": "dft", "known_error": "In our tests on crystals of molecules or rare-gas atoms, HSE06's gap was 2 to 4.6 eV narrower than our G₀W₀'s and 3.8 narrower than one measured band gap, though 0.3 above one edge of absorption."}, "notes": ["Coordinates of k are in the reciprocal axes of the conventional cell."], "structure": {"cell": {"a": 11.387, "b": 11.367, "c": 6.536, "beta": 120.19}, "sites": [["N", "4a", 0, 0.0134, 0], ["N", "4a", 0.0303, 0.0883, 0.4854], ["N", "4a", 0.0704, 0.1774, 0.4729], ["N", "4a", 0.071, 0.4669, 0.5034], ["N", "4a", 0.0842, 0.252, 0.9726], ["N", "4a", 0.1594, 0.425, 0.4977], ["N", "4a", 0.1907, 0.2859, 0.9901], ["N", "4a", 0.2593, 0.3918, 0.4904], ["N", "4a", 0.2779, 0.0369, 0.9845], ["N", "4a", 0.2843, 0.3287, 1.0048], ["N", "4a", 0.3198, 0.0537, 0.4876], ["N", "4a", 0.3537, 0.156, 0.492], ["H", "4a", 0.0785, 0.1613, 0.9812], ["H", "4a", 0.2689, 0.3009, 0.4965], ["H", "4a", 0.4421, 0.165, 0.4843], ["H", "4a", 0.4072, 0.4799, 0.4922]], "relaxed_in": "r²SCAN+rVV10", "starting_structure": "a measured one from the Crystallography Open Database"}, "values": {"band_gap_eV": 5.43, "gap_type": "indirect, but nearly direct", "valence_top_at": "zone-boundary point k = (0.5, 0.5, 0)", "conduction_bottom_at": "zone-boundary point k = (0, 1, 0)", "least_direct_gap_eV": 5.46, "least_direct_gap_at": "zone-boundary point k = (0, 1, 0)", "band_gap_with_spin_orbit_eV": 5.43}, "ground_state": {"method": "r²SCAN+rVV10", "program": "dft", "energy_above_hull_meV_per_atom": 549, "band_gap_eV": 4.36, "magnetic_order": "none"}, "notes_on_the_results": {"notes": ["Spin–orbit coupling doesn't change the gap in r²SCAN on this structure, and so is taken not to change HSE06's.", "The remaining notes are on the crystal's structure and ground state.", "Its volume ends 8% smaller than in the measured structure from which it began. The calculation leaves out thermal and zero-point expansion."]}, "run_times": {"this_property": ["HSE06 single point with band energies (32 atoms, 18 k-points, bands at 5 k-points): 24 s on 16 vCPUs (AMD EPYC).", "r²SCAN single point (32 atoms, 24 k-points): 10 s on 4 vCPUs (AMD EPYC).", "r²SCAN single point (32 atoms, 120 k-points): 15 s on 16 vCPUs (AMD EPYC).", "r²SCAN single point with band energies, 2 runs (32 atoms, 24 k-points): 12 s (bands at 82 k-points) and 13 s (bands at 22 k-points) on 16 vCPUs (AMD EPYC).", "r²SCAN+SOC single point with band energies (32 atoms, 24 k-points, with a search for the band edges over many further k-points): 56 s on 16 vCPUs (AMD EPYC).", "Together these used 33 vCPU-minutes.", "Of these, the runs added for a study of the band edges with spin–orbit coupling (methods run: r²SCAN, r²SCAN+SOC) used 26 vCPU-minutes.", "A calculation may also rest on runs that weren't added for it."]}}